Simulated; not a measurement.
{"formula": "Tb7FeI12", "space_group": "R-3", "property": "orbital make-up of the electronic states", "method": {"name": "r²SCAN+rVV10, with Löwdin's projections of the states", "program": "our DFT code", "known_error": "In our tests on 61 crystals, our DFT code and VASP agreed within 0.05 eV on a centre and 1 point on a share nine times in ten, but another choice of orbitals often changes a share by 10 to 60% of itself, and typically moves a centre by 0.1 eV, or by 0.3 for an early metal's d and 0.7 for a metal's p."}, "notes": ["Our DFT code projects the states on free atoms' orbitals, made orthogonal by Löwdin's method, and our own script averages over energy, so counts and shares are approximate.", "The values leave out spin–orbit coupling.", "The remaining notes are on the crystal's structure and ground state.", "Tb is calculated as trivalent, with its 4f electrons held in the core, so their moment and levels are left out. Its PAW file is pslibrary's, regenerated with an added f projector that was set by agreement with VASP.", "The ground state leaves out spin–orbit coupling, which may narrow or close its gap.", "Without a U, the gap in r²SCAN+rVV10 of a compound with moments on an open d shell can be several times too narrow.", "r²SCAN+rVV10 can choose the wrong magnetic order, or give one to a crystal that really has none."], "caution": "The crystal's structure or ground state is in some doubt; see the notes after the results.", "structure": {"cell": {"a": 15.364, "c": 10.686}, "sites": [["Tb", "3a", 0, 0, 0], ["Tb", "18f", 0.0435, 0.1569, 0.3632], ["Fe", "3b", 0, 0, 0.5], ["I", "18f", 0.0168, 0.5872, 0.1616], ["I", "18f", 0.0509, 0.1815, 0.838]], "relaxed_in": "r²SCAN+rVV10", "starting_structure": "a calculated one from the Materials Project"}, "values": {"filled_shells": null, "shares_of_the_band_edges_percent": null}, "ground_state": {"method": "r²SCAN+rVV10", "program": "our DFT code", "energy_above_hull_meV_per_atom": 0, "magnetic_order_without_4f_moments": "ferrimagnetic", "kind_of_order_is_decided_in_this_method": false}, "notes_on_the_results": {"notes": ["A run for this analysis departs from the ground state's: a moment differs by 2.00 μB. So one of the two isn't converged, or they are in different states. For that reason its figures, which follow, don't count as the crystal's values. Filled states per atom, of the shells that this analysis covers, with their centre, and in brackets their mean energies around the 10% and the 90% mark: Tb 5d, 2.1 electrons at −2.96 eV (−8.76 to −0.29); Fe 3d, 6.9 electrons at −1.42 eV (−1.82 to −0.98); I 5p, 5.3 electrons at −4.34 eV (−5.51 to −3.19). Energies are from the valence-band top, and states are counted down to −12 eV, or −17 for Tb 5d and I 5p. A shell may have gaps between its marks, and a little weight in a distant band can pull either one far out. The d shell of Tb is wide enough to take in part of its neighbours' states, so its count can be too high.", "A run for this analysis departs from the ground state's: a moment differs by 2.00 μB. So one of the two isn't converged, or they are in different states. For that reason its figures, which follow, don't count as the crystal's values. States within 0.3 eV of the valence-band top: 71% Tb 5d, 8% I 5p, 1% Fe 3d and 20% in other orbitals. The highest filled state itself is 71% Tb 5d, 10% I 5p and 19% in other orbitals. The d shell of Tb is wide enough to take in part of its neighbours' states, so its share can be too high. States within 0.3 eV of the conduction-band bottom: 75% Tb 5d, 11% I 5p, 2% Fe 3d and 11% in other orbitals. The lowest empty state itself is 79% Tb 5d, 14% I 5p and 7% in other orbitals. The analysis covers only Tb 5d, Fe 3d and I 5p, so any other shell, such as the s of Tb and Fe, counts among the other orbitals, however large its part. The other spin's edge lies 0.15 eV below the top and 0.05 eV above the bottom. The top and the bottom have opposite spins.", "The remaining notes are on the crystal's structure and ground state.", "The magnetic order is undecided, since the lowest states are too close to rank with confidence.", "The gap depends on the order: in r²SCAN+rVV10 and on the same k-points, another state, with opposed spins and no net moment, has a gap that is 0.07 eV wider.", "A distortion to a lower symmetry strains the crystal by up to 0.5% and shifts atoms by up to 0.07 Å, which is averaged out in the structure that is given."]}, "run_times": {"this_property": ["Our DFT code, r²SCAN+rVV10 single point with density of states (40 atoms, 48 k-points, 144-point k-mesh for the density of states, spin-polarised): 39 min on 16 vCPUs (AMD EPYC).", "Our DFT code, r²SCAN+rVV10 single point with density of states (40 atoms, 75 k-points, 144-point k-mesh for the density of states, spin-polarised): 23 min on 32 vCPUs (AMD EPYC).", "Together these used 23 vCPU-hours."]}}